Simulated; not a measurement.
{"formula": "CaGaAlSe4", "space_group": "P4/nbm", "property": "band gap under pressure", "method": {"name": "r²SCAN+rVV10, from cells of slightly less and more volume with the shape and atoms relaxed, at 0 K", "program": "dft", "known_error": "In our tests of r²SCAN on nine mostly stiff crystals without moments, the gap's dE/d ln V was on average 1.0 eV from the measured one and its dE/dP 7 meV per GPa, though a soft crystal's error per GPa can be many times that."}, "notes": ["The remaining notes are on the crystal's structure and ground state.", "The gap in r²SCAN+rVV10 is typically 20 to 30% too narrow, by our tests."], "caution": "Some of these results are doubtful; see the notes after them.", "values": {"gap_slope_with_pressure_meV_per_GPa": -13.0, "gap_slope_with_log_volume_eV": 0.51, "least_direct_gap_slope_with_log_volume_eV": 0.77, "hydrostatic_bulk_modulus_GPa": 38.8}, "structure": {"origin_choice": 2, "cell": {"a": 7.474, "c": 6.202}, "sites": [["Ca", "2a", 0.25, 0.25, 0], ["Ga", "2c", 0.75, 0.25, 0], ["Al", "2d", 0.75, 0.25, 0.5], ["Se", "8m", 0.0757, 0.9243, 0.249]], "relaxed_in": "r²SCAN+rVV10", "starting_structure": "a calculated one, made by putting other elements into a structure from the Materials Project or the Crystallography Open Database and relaxing it with the learned potential PET-OMat"}, "ground_state": {"method": "r²SCAN+rVV10", "program": "dft", "energy_above_hull_meV_per_atom": 13, "band_gap_eV": 2.71, "magnetic_order": "none"}, "notes_on_the_results": {"notes": ["With 2% less and more volume (steps of 0.02 in ln V), and the shape and atoms relaxed, the pressure changes by +0.82 and −0.73 GPa, which is a bulk modulus of 38.8 GPa. Each 1% of volume changes a by 0.41% and c by 0.19%.", "The r²SCAN+rVV10 gap changes by −8 meV when squeezed and by +12 meV when stretched, so dE/d ln V is 0.51 eV and dE/dP is −13.0 meV per GPa.", "The least direct gap changes by −17 meV when squeezed and by +14 meV when stretched, so its dE/d ln V is 0.77 eV and its dE/dP is −19.8 meV per GPa.", "A slope of under 1 eV in the volume is within the method's error, so even its sign is unsure."]}, "run_times": {"this_property": ["r²SCAN+rVV10 relaxation in a fixed cell, 5 runs (14 atoms, 108 k-points): from 8 s (2 steps) to 18 s (4 steps) on 16 vCPUs (AMD EPYC), summing to 63 s.", "r²SCAN+rVV10 single point with band energies (14 atoms, 36 k-points, bands at 32 k-points): 8 s on 16 vCPUs (AMD EPYC).", "r²SCAN+rVV10 single point with band energies, 2 runs (14 atoms, 36 k-points, bands at 23 k-points): 17 to 18 s each on 4 vCPUs (AMD EPYC).", "Together these used 21 vCPU-minutes."]}}